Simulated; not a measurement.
{"formula": "ZnCr2S4", "space_group": "Fd-3m", "property": "the optical frequencies, with the atoms that move in each", "method": {"name": "lattice dynamics at Γ, starting from the crystal as relaxed in AM05", "program": "VASP 6.6.1", "run_in": "AM05", "as_run": ["VASP calculated the vibrations at Γ from displacements in AM05, for the relaxed crystal, in its magnetic order and averaged over that order's domains."], "in_general": "The harmonic frequencies at the zone centre of the primitive cell are calculated in the ground state's own method and magnetic order, for a metal or an insulator. They leave out the longitudinal shift, anharmonicity and the rest of the zone, so they can't show that a crystal is stable. Against 15 or more crystals' measurements, r²SCAN's and HSE06's highest frequency was typically 2 or 3% off, more if soft. Our DFT code gives the force constants, or VASP the forces on displaced atoms, from which our own scripts take them. The scripts impose the crystal's symmetry and the acoustic sum rule, and find the modes."}, "notes": ["VASP calculated the vibrations at Γ from displacements in AM05, for the relaxed crystal, in its magnetic order and averaged over that order's domains."], "structure": {"origin_choice": 2, "cell": {"a": 9.861}, "sites": [["Zn", "8a", 0.125, 0.125, 0.125], ["Cr", "16d", 0.5, 0.5, 0.5], ["S", "32e", 0.2601, 0.2601, 0.2601]], "relaxed_in": "AM05", "starting_structure": "a measured one from the Crystallography Open Database"}, "values": {"lowest_optical_vibration_at_Γ_in_cm⁻¹": 112, "highest_vibration_at_Γ_without_the_longitudinal_shift_in_cm⁻¹": 383}, "notes_on_the_results": {"notes": ["Optical vibrations at Γ in cm⁻¹, each with the element that has the largest share of its kinetic energy: 112 (×3, 42% Zn), 132 (×3, 87% Zn), 135 (×3, 56% Cr), 190 (×2, 74% Cr), 237 (×3, 51% Cr), 245 (×3, 100% S), 257 (×2, 100% S), 258 (82% Cr), 288 (×3, 96% S), 304 (×3, 56% S), 309 (×2, 74% S), 328 (×3, 51% Cr), 349 (×3, 91% S), 375 (×3, 65% S), 378 (82% S), 383 (100% S). In a polar crystal these are the transverse frequencies.", "Each element's frequency in cm⁻¹, if one of its atoms moved in every primitive cell, all in step, with the other atoms held, as a root mean square over sites and directions: Zn 169, Cr 248 and S 287. The root mean square of all the frequencies at Γ, with the three acoustic ones as zero, is 262 cm⁻¹."]}, "run_times": {"this_calculation": ["VASP, AM05 forces in one displaced cell for Γ phonons, 16 runs (28 atoms, 96 k-points, spin-polarised): 15 to 50 min each on 16 vCPUs, summing to 6.9 h."]}}